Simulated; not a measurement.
{"formula": "InAsS3", "space_group": "Cmc2_1", "property": "Pockels effect", "method": {"name": "r²SCAN perturbation theory for χ⁽²⁾, the Raman tensors and the Born charges, and r²SCAN+rVV10 finite displacements for the vibrations at Γ, in a clamped cell at 0 K and at low optical frequency", "program": "The DFT code, with our own scripts for combining those by Veithen, Gonze and Ghosez's formula", "known_error": "In our tests on three crystals whose gaps in r²SCAN are under 1.5 eV, CdSe's r was 0.9 times the measured one, GaAs's 1.4 times, and CuCl's had the wrong sign."}, "notes": ["r is in Voigt's notation, with x, y and z along a, b and c. Symmetry gives the entries that aren't listed, and all change sign in the inverted crystal.", "Each largest value is over all polarisations of the light and directions of the field. The field's sense, which isn't given, is the one that makes r positive, and its parts' signs follow that.", "A field E changes the refractive index n by −n³rE/2.", "The remaining notes are on the crystal's structure and ground state.", "The gap in r²SCAN+rVV10 is typically 20 to 30% too narrow, by our tests."], "caution": "The crystal's structure or ground state is in some doubt; see the notes after the results.", "values": {"largest_r_pm_per_V": 27.4, "largest_n3r_pm_per_V": 917, "largest_n3r_over_the_permittivity_along_the_field_pm_per_V": 18.0, "of_the_largest_r": {"light_polarised": "at θ = 45° from z and φ = 0° from x", "field": "at θ = 86° from z and φ = 180° from x", "electrons_part_pm_per_V": 1.54, "ions_part_pm_per_V": 25.9, "clamped_permittivity_along_the_field": 89.2, "vibrations_that_give_most": [{"frequency_cm-1": 73, "part_pm_per_V": 20.0, "kinetic_energy": "69% on As, 16% on In and 15% on S"}, {"frequency_cm-1": 139, "part_pm_per_V": 6.05, "kinetic_energy": "72% on S and 28% on In"}]}, "of_the_largest_n3r_over_the_permittivity": {"light_polarised": "at θ = 50° from z and φ = 3° from x", "field": "at θ = 87° from z and φ = 108° from x", "refractive_index": 3.237, "r_pm_per_V": 8.49, "electrons_part_pm_per_V": 0.47, "ions_part_pm_per_V": 8.02, "clamped_permittivity_along_the_field": 16.0, "vibrations_that_give_most": [{"frequency_cm-1": 73, "part_pm_per_V": 6.13, "kinetic_energy": "69% on As, 16% on In and 15% on S"}, {"frequency_cm-1": 139, "part_pm_per_V": 1.86, "kinetic_energy": "72% on S and 28% on In"}]}, "r_pm_per_V": {"r51": -27.4, "r33": 6.72, "r13": -3.2, "r23": 1.4, "r42": 0.98}, "electrons_parts_pm_per_V": {"r51": -1.54, "r33": 1.21, "r13": -1.21, "r23": 0.24, "r42": 0.17}, "ions_parts_pm_per_V": {"r51": -25.8, "r33": 5.51, "r13": -1.99, "r23": 1.16, "r42": 0.81}, "refractive_indices_for_light_polarised": {"along a": 3.42, "along b": 2.558, "along c": 3.028}}, "structure": {"cell": {"a": 3.692, "b": 18.704, "c": 6.313}, "sites": [["In", "4a", 0, 0.164, 0], ["As", "4a", 0, 0.3546, 0.001], ["S", "4a", 0, 0.0803, 0.3419], ["S", "4a", 0, 0.2505, 0.6501], ["S", "4a", 0, 0.4137, 0.3225]], "relaxed_in": "r²SCAN+rVV10", "starting_structure": "a calculated one from the Alexandria database"}, "ground_state": {"method": "r²SCAN+rVV10", "program": "dft", "energy_above_hull_meV_per_atom": 40, "magnetic_order": "none"}, "notes_on_the_results": {"notes": ["The electrons' response keeps r²SCAN's own gap, which is about 1.2 eV on its k-mesh, though a mesh can miss the band edges. The cell is clamped, as above its acoustic resonances, so the part that a piezoelectric strain adds is left out.", "The product n³r is largest for about the same light and field as r.", "The remaining notes are on the crystal's structure and ground state.", "In a separate calculation of its elastic constants at 0 K, a strain lowered the structure's energy, so it came out mechanically unstable. These values are for it undistorted."]}, "run_times": {"this_property": ["r²SCAN DFPT Raman tensors and χ⁽²⁾ with their ground state (10 atoms, 48 k-points, 384-point k-mesh for the density and further k-points of its own for the field's response): 2.6 min on 16 vCPUs (AMD EPYC).", "r²SCAN+rVV10 finite-difference Γ-point phonons with their ground state (10 atoms, 60 k-points): 55 s on 16 vCPUs (AMD EPYC).", "r²SCAN DFPT permittivity and Born charges with their ground state (10 atoms, 60 k-points, further k-points of its own for the field's response): 28 s on 16 vCPUs (AMD EPYC).", "Together these used 64 vCPU-minutes."]}}